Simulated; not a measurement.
{"formula": "NaPN2", "space_group": "I-42d", "property": "lattice thermal conductivity", "of": {"temperature_K": 300}, "method": {"name": "the phonons' Boltzmann equation with three-phonon, four-phonon and isotope scattering, and wave-like tunnelling between branches, on forces from r²SCAN", "program": "The DFT code, phono3py 4.13 and FourPhonon 1.3, with our own scripts for the force constants", "known_error": "In our test of r²SCAN near 300 K on 44 crystals that are bonded in three dimensions, it lay typically 13% above single crystals' measured values and 50% above polycrystals', and one in ten was off by a factor of 2."}, "notes": ["The conductivity is a mean over directions, for the perfect lattice as it is at 0 K, whether or not that survives to this temperature.", "The force constants were fitted to the forces in 140 randomly displaced supercells, with Born charges found by perturbation theory with r²SCAN.", "The strongest bonds set the cubic forces' share, which says little of a loosely held atom.", "The carriers' medians are weighted by the heat that each mode carries, and that of the free path needn't be the product of the other two. These medians follow whichever modes still carry the heat, so more scattering can raise them.", "Branches are counted from the lowest at each wavevector.", "The phonons' mesh has 1,134 wavevectors, and a listed mode's share of the heat is that of all its equivalent wavevectors together. The modes nearest Γ also stand for the longer waves that the mesh misses, so their shares, and those of the lowest frequencies, depend on the mesh.", "Tunnelling between branches is in the conductivity, and is left out of the shares of the heat and of the medians.", "The crystal is taken as perfectly ordered, and any mixing of its elements on one kind of site, as in a solid solution, would usually lower the conductivity, and greatly if their masses differ widely.", "Wavevectors q are in the reciprocal axes of the conventional cell.", "The remaining notes are on the crystal's structure and ground state.", "The measured crystal that matches it was made under high pressure, and may be only metastable at normal pressure.", "The gap in r²SCAN is typically 20 to 30% too narrow, by our tests."], "structure": {"cell": {"a": 4.959, "c": 6.983}, "sites": [["Na", "4a", 0, 0, 0], ["P", "4b", 0, 0, 0.5], ["N", "8d", 0.3741, 0.25, 0.125]], "relaxed_in": "r²SCAN", "starting_structure": "a measured one from the Crystallography Open Database"}, "values": {"conductivity_W_per_m_K": 18, "conductivity_by_axis_W_per_m_K": {"a": 18, "b": 18, "c": 17}, "isotopically_pure_conductivity_W_per_m_K": 18, "conductivity_in_100_nm_grains_W_per_m_K": 10, "conductivity_by_axis_within_one_100_nm_grain_W_per_m_K": {"a": 11, "b": 11, "c": 8.3}, "frequency_below_which_heat_is_carried_in_100_nm_grains_cm-1": {"50%": 166, "90%": 438}, "percent_of_heat_by_the_lowest_three_branches_in_100_nm_grains": 53, "lattice_thermal_diffusivity_mm2_per_s": 7.2, "isochoric_heat_capacity_MJ_per_m3_K": 2.45, "heat_carriers": {"median_free_path_nm": 59, "median_speed_km_per_s": 5.0, "median_lifetime_ps": 11, "percent_of_heat_capacity_that_carries_half_the_heat": 0.69}, "frequency_below_which_heat_is_carried_cm-1": {"50%": 99, "90%": 340}, "percent_of_heat_by_frequency_cm-1": {"0 to 50": 17, "50 to 100": 36, "100 to 150": 14, "150 to 200": 11, "200 to 250": 5, "250 to 300": 3, "300 to 350": 3, "350 to 400": 2, "400 to 450": 2, "450 to 500": 2, "over 500": 4}, "percent_of_heat_by_branch": {"1": 22, "2": 29, "3": 21, "4": 5, "5": 5, "6": 1, "7 to 24": 17}, "modes_that_carry_the_most_heat": [{"branch": 2, "at": "q = (1/9, 0, 0)", "equivalent_wavevectors": 4, "frequency_cm-1": 45, "speed_km_per_s": 6.0, "lifetime_ps": 77, "percent_of_heat": 5.3}, {"branch": 3, "at": "q = (1/9, 0, 0)", "equivalent_wavevectors": 4, "frequency_cm-1": 75, "speed_km_per_s": 9.8, "lifetime_ps": 24, "percent_of_heat": 4.4}, {"branch": 3, "at": "q = (1/9, 0, 1/7)", "equivalent_wavevectors": 8, "frequency_cm-1": 99, "speed_km_per_s": 9.6, "lifetime_ps": 14, "percent_of_heat": 4.1}, {"branch": 1, "at": "q = (1/9, 0, 1/7)", "equivalent_wavevectors": 8, "frequency_cm-1": 44, "speed_km_per_s": 4.1, "lifetime_ps": 78, "percent_of_heat": 4.0}, {"branch": 2, "at": "q = (1/9, 1/9, 1/7)", "equivalent_wavevectors": 8, "frequency_cm-1": 80, "speed_km_per_s": 6.1, "lifetime_ps": 32, "percent_of_heat": 3.4}, {"branch": 3, "at": "q = (0, 0, 1/7)", "equivalent_wavevectors": 2, "frequency_cm-1": 52, "speed_km_per_s": 7.5, "lifetime_ps": 73, "percent_of_heat": 3.3}, {"branch": 2, "at": "q = (1/9, 1/9, 0)", "equivalent_wavevectors": 4, "frequency_cm-1": 67, "speed_km_per_s": 6.2, "lifetime_ps": 55, "percent_of_heat": 3.3}, {"branch": 2, "at": "q = (1/9, 0, 1/7)", "equivalent_wavevectors": 8, "frequency_cm-1": 58, "speed_km_per_s": 5.6, "lifetime_ps": 32, "percent_of_heat": 3.1}], "heat_capacity_weighted_anharmonic_linewidth_percent_of_frequency": 1.3, "cubic_forces_at_classical_thermal_displacements_percent_of_harmonic": 12, "four_phonon_percent_of_heat_carrying_phonons_scattering": 9, "tunnelling_percent_of_conductivity": 2}, "ground_state": {"method": "r²SCAN", "program": "dft", "energy_above_hull_meV_per_atom": 0, "magnetic_order": "none"}, "notes_on_the_results": {"notes": ["The conductivity would be 10% higher without four-phonon scattering, and unchanged in the relaxation-time approximation.", "Our own correction for the longest sound waves, which phono3py's mesh samples poorly, gives 16% of the conductivity.", "The grains' walls are taken to scatter every phonon. The conductivity in grains includes 0.37 W/(m K) of tunnelling, which was calculated again with the walls' scattering added to the modes' widths. The values by axis within one grain include tunnelling.", "By the fitted force constants, the lowest optical mode at Γ is 150 cm⁻¹, moving the atoms mostly along c, with 72% of its kinetic energy on Na, 16% on N and 12% on P; and the lowest mode of the waves that double the cell, at the zone-boundary point q = (0, 0, 1), is 91 cm⁻¹, with 53% of its kinetic energy on N, 33% on Na and 13% on P. A mode can be low because its atoms are heavy, so these shares needn't show which atom is held most loosely.", "A separate calculation of its harmonic spectrum, by frozen waves, found no imaginary mode at its own wavevectors."]}, "run_times": {"this_property": ["Drawing of randomly displaced supercells: 2 s on 4 vCPUs (AMD EPYC).", "r²SCAN single point, 144 runs: from 6 s (24 atoms, 12 k-points) to 19 s (40 atoms, 12 k-points) on 4 vCPUs (AMD EPYC), summing to 26 min.", "r²SCAN DFPT permittivity and Born charges with their ground state (8 atoms, 5×5×5 k-mesh, further k-points of its own for the field's response): 8 s on 4 vCPUs (AMD EPYC).", "phono3py and FourPhonon, phonon Boltzmann transport with three-phonon scattering and randomly sampled four-phonon processes, after a fit of force constants to given forces (8 atoms, 1,134 three-phonon q-points): 2.2 min on 16 vCPUs (Intel Xeon).", "Together these used 2.3 vCPU-hours."]}}